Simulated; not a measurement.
{"formula": "(NH4)2Zn2P6O18·8H2O", "space_group": "P-1", "property": "refractive index and optical absorption", "method": {"name": "r²SCAN+rVV10 by independent particles, moved to HSE06's gap, without excitons, local fields, phonons or spin–orbit coupling", "program": "dft", "known_error": "In our tests on 54 crystals with direct gaps over 1.2 eV, it missed the refractive index measured below the gap by 3% on average, while Abbe numbers were about a quarter too high, and absorption near the edge was often only half the measured."}, "notes": ["Local fields would lower the index and the absorption most for light polarised perpendicular to its layers. In our tests on four layered semiconductors, that index less the one within the layers was 0.2 to 0.6 too high, so a large birefringence may be half the real one, and a small one many times too small or of the wrong sign.", "The onsets share the error of HSE06's gap. In our tests on 19 crystals other than halides to which it gave over 6 eV, HSE06 missed the measured gap, mostly an edge of absorption, by 0.65 eV on average, and was usually too narrow.", "The remaining notes are on the crystal's structure and ground state.", "The gap in r²SCAN+rVV10 is typically 20 to 30% too narrow, by our tests."], "values": {"refractive_index_at_long_wavelengths": 1.53, "electronic_permittivity": 2.34, "refractive_index_at_589_nm": 1.54, "refractive_index_at_589_nm_by_polarisation": {"at 44° from b": 1.52, "at 28° from c": 1.54, "at 25° from a": 1.56}, "birefringence_at_long_wavelengths": 0.037, "birefringence_at_589_nm": 0.038, "abbe_number": 85, "onset_of_direct_absorption_at_1_per_μm_eV": 7.83, "onset_above_band_gap_eV": 0.84, "onset_of_direct_absorption_at_10_per_μm_eV": 8.87, "direct_absorption_at_589_nm_per_μm": 0, "efficiency_of_an_ideal_solar_cell_0.5_μm_thick_by_direct_absorption_percent": 0.0}, "structure": {"cell": {"a": 7.231, "b": 8.606, "c": 10.27, "alpha": 71.25, "beta": 75.68, "gamma": 68.48}, "sites": [["N", "2i", 0.126, 0.2104, 0.5803], ["H", "2i", 0.0276, 0.7478, 0.3937], ["H", "2i", 0.1843, 0.3046, 0.5767], ["H", "2i", 0.1651, 0.1763, 0.4874], ["H", "2i", 0.1966, 0.6597, 0.0602], ["H", "2i", 0.1857, 0.1019, 0.6558], ["H", "2i", 0.2664, 0.5434, 0.3061], ["H", "2i", 0.3394, 0.8207, 0.8087], ["H", "2i", 0.3346, 0.771, 0.0427], ["H", "2i", 0.3785, 0.8436, 0.4375], ["H", "2i", 0.3817, 0.6809, 0.2619], ["H", "2i", 0.4291, 0.78, 0.5898], ["H", "2i", 0.4874, 0.1076, 0.2847], ["Zn", "1a", 0, 0, 0], ["Zn", "1h", 0.5, 0.5, 0.5], ["P", "2i", 0.0732, 0.5284, 0.7581], ["P", "2i", 0.137, 0.1137, 0.2245], ["P", "2i", 0.3031, 0.223, 0.9321], ["O", "2i", 0.0611, -0.0045, 0.1898], ["O", "2i", 0.0535, 0.7186, 0.7613], ["O", "2i", 0.1286, 0.4921, 0.2214], ["O", "2i", 0.1758, 0.4247, 0.8967], ["O", "2i", 0.2017, 0.1251, 0.8934], ["O", "2i", 0.2408, 0.0535, 0.349], ["O", "2i", 0.2202, 0.4852, 0.6343], ["O", "2i", 0.2342, 0.76, -0.0017], ["O", "2i", 0.287, 0.1871, 0.0963], ["O", "2i", 0.3209, 0.6069, 0.3435], ["O", "2i", 0.3898, 0.8718, 0.7133], ["O", "2i", 0.4623, 0.7464, 0.5005], ["O", "2i", 0.4815, 0.7993, 0.1256]], "relaxed_in": "r²SCAN+rVV10", "starting_structure": "a measured one from the Crystallography Open Database"}, "ground_state": {"method": "r²SCAN+rVV10", "program": "dft", "energy_above_hull_meV_per_atom": 23, "magnetic_order": "none"}, "notes_on_the_results": {"notes": ["Every transition is moved up by 1.46 eV, which makes the least direct gap 7.05 eV, as in HSE06. The band gap in HSE06 is 6.99 eV, and without phonons nothing is absorbed between the two.", "The transition across r²SCAN+rVV10's least direct gap, at Γ, is forbidden or nearly so: its Kane energy 2|p|²/m is under 0.01 eV. The first transition at that point whose mean Kane energy is 1 eV or more lies 1.39 eV higher.", "Direct absorption that is under 1 per μm, but can still matter in a thick piece, begins at the least direct gap of 7.05 eV.", "Some polarisation reaches 1 per μm at 7.63 eV, and at 8.08 eV all of them do, a spread of 0.44 eV. The first polarisation lies at 37° from a and the last at 24° from c, 90° apart.", "Up to 14 eV, the mean ε₂, smoothed by 0.1 eV, has a peak of 2.8 at 11.5 eV."]}, "run_times": {"this_property": ["HSE06 single point with band energies (60 atoms, 12 k-points, bands at 6 k-points): 25 s on 16 vCPUs (AMD EPYC).", "r²SCAN+rVV10 single point with independent-particle optics (60 atoms, 32 k-points, 269 bands, k·p interpolation between the k-points): 60 s on 16 vCPUs (AMD EPYC).", "r²SCAN+rVV10 single point with independent-particle optics (60 atoms, 32 k-points, 1 k-point for the optics, 102 empty bands): 38 s on 16 vCPUs (AMD EPYC).", "Together these used 33 vCPU-minutes."]}}